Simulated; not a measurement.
{"formula": "LiGaO2", "space_group": "Pna2_1", "property": "an insulator's quasiparticle gap, as photoemission measures it", "method": {"name": "a repeat of G₀W₀, starting from the crystal as relaxed in r²SCAN", "program": "VASP 6.6.1", "settings": {"start": "r²SCAN"}, "as_run": ["G₀W₀ was repeated only on a coarser k-mesh and with the smaller bases, with no estimate of the repeat's own error. The corrections for finer meshes and for the largest basis are our DFT code's in both results, and are unchecked."], "by_quantity": ["band gap, least direct gap: G₀W₀ from r²SCAN"], "the_first_calculation_in_general": "One step of many-body perturbation theory corrects a starting functional's band edges for screened exchange and correlation. Excitons, phonons and spin–orbit coupling, which usually lower absorption edges, are left out. Started from r²SCAN it averaged 0.1 eV above 24 simple solids' measured gaps, and started from HSE06 0.3, scattering by 0.2. From r²SCAN, shallow filled d levels left gaps too narrow, by 1.4 eV in CuCl and 0.5 in ZnO, probably partly because our basis is incomplete. Our DFT code calculates the quasiparticle levels. Our own scripts extrapolate them in plane waves and k-points, interpolate the corrections onto the crystal's denser bands, and for heavy atoms may estimate spin–orbit coupling from its effect in r²SCAN."}, "notes": ["VASP repeated G₀W₀ from r²SCAN on the ground state's structure, with its own PAW files, on 4 k-points. VASP also repeated the runs that extrapolate the basis, up to a cutoff of 165 eV in the screening, on a coarse mesh. The corrections for finer meshes and higher cutoffs are our DFT code's."], "caution": "Some of these results are doubtful; see the notes after them.", "structure": {"cell": {"a": 5.394, "b": 6.35, "c": 5.007}, "sites": [["Li", "4a", 0.0821, 0.1243, 0], ["Ga", "4a", 0.0828, 0.6261, -0.0042], ["O", "4a", 0.07, 0.6133, 0.6258], ["O", "4a", 0.0911, 0.1374, 0.6053]], "relaxed_in": "r²SCAN", "starting_structure": "a measured one from the Crystallography Open Database"}, "values": {"band_gap_by_G₀W₀_from_r²SCAN_in_eV": 6.16, "least_direct_gap_by_G₀W₀_from_r²SCAN_in_eV": 6.16, "excess_of_the_least_direct_gap_over_the_band_gap_by_G₀W₀_from_r²SCAN_in_eV": 0}, "notes_on_the_results": {"notes": ["Band gap by G₀W₀: 6.16 eV with VASP's runs in place of those of our DFT code, against 6.20 from our DFT code alone.", "G₀W₀ was repeated only on a coarser k-mesh and with the smaller bases, with no estimate of the repeat's own error. The corrections for finer meshes and for the largest basis are our DFT code's in both results, and are unchecked."]}, "run_times": {"this_calculation": ["VASP, G₀W₀@r²SCAN quasiparticle energies with their ground state, 3 runs (16 atoms, 4 k-points): from 3.6 min (464 bands, 100 eV screening cutoff) to 4.7 min (896 bands, 165 eV screening cutoff) on 16 vCPUs, summing to 13 min."]}}